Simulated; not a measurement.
{"formula": "Ca3AgSn2", "space_group": "Pnma", "property": "orbital make-up of the electronic states", "method": {"name": "r²SCAN, with Löwdin's projections of the states", "program": "our DFT code", "known_error": "In our tests on 61 crystals, our DFT code and VASP agreed within 0.05 eV on a centre and 1 point on a share nine times in ten, but another choice of orbitals often changes a share by 10 to 60% of itself, and typically moves a centre by 0.1 eV, or by 0.3 for an early metal's d and 0.7 for a metal's p."}, "notes": ["Our DFT code projects the states on free atoms' orbitals, made orthogonal by Löwdin's method, and our own script averages over energy, so counts and shares are approximate.", "A shell's centre is the mean energy of the middle 80% of its filled states, over all its element's atoms, and its marks are the means around their 10% and 90% points. Its count includes its share of the bonds, so a formally empty shell has one too.", "Energies are from the Fermi level, and states are counted down to −12 eV, or −17 for Sn 5s and Sn 5p. A shell may have gaps between its marks, so its centre is a mean and needn't be a level. Weight in a distant band can pull a mark far out, and the centre too.", "Densities of states are of both spins, and are converged to about 5%, except beside narrow peaks and in dips. Those at the Fermi level are averaged over about 0.1 eV, so beside a steep edge they take in its tail.", "The rest of the states lies in shells that aren't named, such as most elements' outer s, or in no orbital, as between the atoms. Most metals' empty p shells aren't projected on, so their neighbours' counts and shares take in part of that weight.", "The empty d shell of Ca is projected on for the shares, and not for the counts.", "The d shell of Ca is wide enough to take in part of the neighbours' states, so its weight at the Fermi level can be too high.", "These states are calculated without spin–orbit coupling, which would split Sn 5p."], "structure": {"cell": {"a": 12.622, "b": 4.833, "c": 11.202}, "sites": [["Ca", "4c", 0.0471, 0.25, 0.1264], ["Ca", "4c", 0.2224, 0.25, 0.8143], ["Ca", "4c", 0.3611, 0.25, 0.0812], ["Ag", "4c", 0.1108, 0.25, 0.4026], ["Sn", "4c", 0.3123, 0.25, 0.5138], ["Sn", "4c", 0.4881, 0.25, 0.8252]], "relaxed_in": "r²SCAN", "starting_structure": "a calculated one from the Alexandria database"}, "values": {"filled_shells": {"Ag 4d": {"electrons_per_atom": 9.8, "centre_eV": -4.92, "lower_mark_eV": -5.3, "upper_mark_eV": -4.5}, "Sn 5s": {"electrons_per_atom": 1.7, "centre_eV": -7.02, "lower_mark_eV": -7.9, "upper_mark_eV": -3.5}, "Sn 5p": {"electrons_per_atom": 4.1, "centre_eV": -1.5, "lower_mark_eV": -3.6, "upper_mark_eV": -0.3}}, "states_at_the_fermi_level_per_eV_per_atom": 0.41, "mean_states_per_eV_per_atom_in_ranges_from_the_fermi_level": {"−1.5 to 0 eV": 0.65, "−0.3 to 0 eV": 0.63, "0 to 0.3 eV": 0.33, "0 to 1.5 eV": 0.38}, "shares_at_the_fermi_level_percent": {"Sn 5p": 57, "Ca 3d": 33, "Ag 4d": 3, "Sn 5s": 1, "the rest": 7}, "states_at_the_fermi_level_per_eV_per_atom_of_its_element": {"Ca 3d": 0.27, "Ag 4d": 0.076, "Sn 5s": 0.008, "Sn 5p": 0.7}}, "ground_state": {"method": "r²SCAN", "program": "our DFT code", "energy_above_hull_meV_per_atom": 38, "magnetic_order": "none"}, "notes_on_the_results": {"notes": ["Within 1.5 eV of the Fermi level the density of states, per eV and atom and averaged over about 0.1 eV, is highest (0.92) at −0.85 eV. It stays above half of that from −1.83 to −0.58 eV, which reaches beyond those 1.5 eV. Within 1.5 eV of the Fermi level it is lowest (0.041) at +0.60 eV."]}, "run_times": {"this_property": ["Our DFT code, r²SCAN single point with density of states, 2 runs (24 atoms, 96 k-points, 504-point k-mesh for the density of states): 8.8 to 13 min each on 16 vCPUs (Intel Xeon).", "Of these, the runs added for the analysis of the shells (methods run: r²SCAN) used 2.3 vCPU-hours.", "Of these, the runs added for the analysis of the Fermi level (methods run: r²SCAN) used 3.5 vCPU-hours.", "A calculation may also rest on runs that weren't added for it."]}}